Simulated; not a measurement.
{"formula": "CdPuF6", "space_group": "R-3m", "property": "orbital make-up of the electronic states", "method": {"name": "r²SCAN+U (U = 1 eV on Pu), with Löwdin's projections of the states", "program": "dft", "known_error": "We haven't tested it with a U on an f shell, and without a U another choice of orbitals often changes a share by 10 to 60% of itself, and typically moves a centre by 0.1 eV, or by 0.3 for an early metal's d and 0.7 for a metal's p."}, "notes": ["The DFT code projects the states on free atoms' orbitals, made orthogonal by Löwdin's method, and our own script averages over energy, so counts and shares are approximate.", "A shell's centre is the mean energy of the middle 80% of its filled states, over all its element's atoms, and its marks are the means around their 10% and 90% points. Its count includes its share of the bonds, so a formally empty shell has one too.", "What a shell has below the lowest energy that is counted, as in the 2s bands of N, O and F, is left out, so its count can be short.", "In our tests against measurement (in arXiv:1505.05245 and arXiv:2007.11150), r²SCAN put the d states of Zn and Cd 1.6 to 3.2 eV too high.", "Energies are from the valence-band top, and states are counted down to −12 eV, or −17 for Cd 4d. A shell may have gaps between its marks, so its centre is a mean and needn't be a level. Weight in a distant band can pull a mark far out, and the centre too.", "The U lowers the filled states of the shell that it acts on and raises the empty ones, so these figures depend on its size.", "In reality the 5f states of Pu are much changed by spin–orbit coupling and by correlation, which are left out, so their figures are only a rough guide.", "The shares of the highest filled and the lowest empty state are means over any states that are degenerate with them. Those within 0.3 eV can differ, since a flatter band nearby can outweigh that state.", "The rest of the states lies in shells that aren't named, such as most elements' outer s, or in no orbital, as between the atoms. Most metals' empty p shells aren't projected on, so their neighbours' counts and shares take in part of that weight.", "The d shell of Pu is wide enough to take in part of the neighbours' states, so its weight in the filled states can be too high.", "The remaining notes are on the crystal's structure and ground state.", "r²SCAN+U can choose the wrong magnetic order, or give one to a crystal that really has none."], "caution": "The crystal's structure or ground state is in some doubt; see the notes after the results.", "structure": {"cell": {"a": 6.092, "c": 15.66}, "sites": [["Cd", "3a", 0, 0, 0], ["Pu", "3b", 0, 0, 0.5], ["F", "18h", 0.1634, 0.8366, 0.5834]], "relaxed_in": "r²SCAN+U (U = 1 eV on Pu)", "starting_structure": "a calculated one from the Open Quantum Materials Database"}, "values": {"filled_shells": {"Cd 4d": {"electrons_per_atom": 9.9, "centre_eV": -5.74, "lower_mark_eV": -6.5, "upper_mark_eV": -3.0}, "Pu 6d": {"electrons_per_atom": 1.1, "centre_eV": -3.49, "lower_mark_eV": -5.0, "upper_mark_eV": -3.0}, "Pu 5f": {"electrons_per_atom": 4.6, "centre_eV": -1.23, "lower_mark_eV": -3.4, "upper_mark_eV": -0.2}, "F 2p": {"electrons_per_atom": 5.6, "centre_eV": -3.02, "lower_mark_eV": -4.8, "upper_mark_eV": -2.1}}, "shares_within_0.3_eV_of_the_valence_band_top_percent": {"Pu 5f": 77, "F 2p": 20, "Cd 4d": 1, "the rest": 3}, "shares_within_0.3_eV_of_the_conduction_band_bottom_percent": {"Pu 5f": 92, "F 2p": 5, "the rest": 2}, "shares_of_the_highest_filled_state_percent": {"Pu 5f": 71, "F 2p": 24, "Cd 4d": 3, "the rest": 2}, "shares_of_the_lowest_empty_state_percent": {"Pu 5f": 94, "F 2p": 2, "the rest": 4}, "other_spins_edge_below_the_valence_band_top_eV": 1.49, "other_spins_edge_above_the_conduction_band_bottom_eV": 1.01, "top_and_bottom_have_opposite_spins": false}, "ground_state": {"method": "r²SCAN+U", "program": "dft", "energy_above_hull_meV_per_atom": 83, "magnetic_order": "ferromagnetic", "kind_of_order_is_decided_in_this_method": false}, "notes_on_the_results": {"notes": ["The remaining notes are on the crystal's structure and ground state.", "The crystal's relaxation began in space group Fm-3m with 8 atoms in the primitive cell, and didn't keep that symmetry.", "The ground state's moments on plutonium are the spins alone, without the orbital moments that spin–orbit coupling brings. The real moments on plutonium, and their order, may be quite different, or they may vanish.", "The magnetic order is undecided, since the lowest states are too close to rank with confidence.", "The gap depends on the order: in r²SCAN+U and on the same k-points, another state, with opposed spins and no net moment, has a gap that is 0.06 eV wider.", "The electrons with a U may settle in several states, and this is the lowest that a search found in this cell. An order of f orbitals can distort a crystal far more here than it really does."]}, "run_times": {"this_property": ["r²SCAN+U single point with density of states (8 atoms, 5×5×5 k-mesh, 11×11×11 k-mesh for the density of states, spin-polarised): 14 s on 16 vCPUs (AMD EPYC)."]}}